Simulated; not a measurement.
{"formula": "SrYCu2", "space_group": "P4/mmm", "property": "optical response and colour of a metal", "method": {"name": "r²SCAN", "program": "dft", "known_error": "In our tests on 21 metals, its reflectance near 633 nm missed the measured one by 4 percentage points in the median, but by 19 to 28 in copper, TiN and AuAl₂, and in an earlier test by 38 in VN."}, "notes": ["The spectrum is that of independent particles, without local fields or spin–orbit coupling. The free electrons' damping isn't calculated, but taken as 0.1 eV. The transitions between bands are smeared by 0.1 eV, and their lifetimes, which would smooth peaks and dips, are left out.", "A reflectance is a flat surface's at normal incidence, and the colour is that of its mirror reflection in daylight. They and ε are means over polarisations. The film is free-standing and has that mean ε, and the sunlight is AM1.5G. The sphere is far smaller than the wavelength, and a value for a range is a mean over photon energy. The dip is the lowest clear local minimum from 390 to 750 nm, and its place is only rough.", "r²SCAN puts the filled d bands of Cu too high, so any transitions from them begin too low, in a true metal by some tenths of an eV.", "The lowest plasmon is taken as the first energy at which ε₁ rises through zero with an ε₂ under 2, or under 5 if that zero is sharp. The strongest peak of energy loss can lie far higher. Over 8 eV ε₁ often grazes zero, so the plasmon can be many eV wide, and another zero could have counted. Its energy hasn't been tested against measurement."], "values": {"unscreened_plasma_energy_of_free_electrons_eV": 4.66, "least_unscreened_plasma_energy_over_polarisations_eV": 4.02, "polarisation_of_plasmon_and_onset": "across c", "lowest_plasmon_eV": 11.22, "interband_onset_eV": null, "reflectance_percent": {"450 nm": 37, "550 nm": 42, "633 nm": 39, "650 nm": 42}, "permittivity_at_633_nm": {"ε1": 0.24, "ε2": 7.2}, "dip_in_reflectance": {"wavelength_nm": 480, "reflectance_percent": 35}, "interband_ε2": {"0.5 eV": 42, "0.75 eV": 42, "1 eV": 17, "1.25 eV": 10, "1.5 eV": 8.1, "2 eV": 7.6, "3 eV": 9.4, "5 eV": 5.5}, "colour_CIELAB": {"L*": 69, "a*": 0, "b*": 3, "C*": 3}, "sunlight_absorbed_by_an_opaque_piece_percent": 42, "daylight_through_a_10_nm_film_percent": 46, "width_of_hyperbolic_range_eV": 0.0, "absorption_of_a_small_sphere_in_water_um2_per_um3": {"400 to 700 nm": 27, "700 to 1350 nm": 9.3}, "mean_interband_ε2_from_800_to_2500_nm": 23}, "structure": {"cell": {"a": 3.615, "c": 7.236}, "sites": [["Sr", "1a", 0, 0, 0], ["Y", "1b", 0, 0, 0.5], ["Cu", "2h", 0.5, 0.5, 0.3072]], "relaxed_in": "r²SCAN", "starting_structure": "a guess, made by putting other elements into a known structure and scaling its cell"}, "ground_state": {"method": "r²SCAN", "program": "dft", "energy_above_hull_meV_per_atom": 110, "magnetic_order": "none"}, "notes_on_the_results": {"notes": ["The free electrons' plasma energy is 4.66 eV (4.9 across c and 4.0 along c). The plasmon is given for light polarised across c, where the crystal conducts best. That polarisation's ε₁ first rises through zero at 2.36 eV, but with an ε₂ of 6.5 that is too damped to count as a plasmon. The lowest zero that is sharp, or has little loss, is the plasmon at 11.22 eV.", "Up to 8 eV, the mean ε₂ of the transitions between bands has a local peak of 9.7 at 2.9 eV. For light polarised across c, the ε₂ of the transitions between bands is already over 1 at 0.3 eV, the lowest energy that is looked at, so no onset is given. A clear window, in which it stays under 1 just above the plasmon, is looked for only where the plasmon lies under 5 eV.", "At 633 nm, by axis, ε is −1.4 + 5.7i across c and 3.6 + 10i along c.", "Between 0.5 and 5 eV, a small sphere of it in water absorbs with its most prominent peak at 1.84 eV, where its cross-section for each volume is 33 μm² per μm³ and ε is −3.9 + 4.7i for the polarisation that absorbs most. By 5 eV that cross-section has risen further, to 85. The sphere's plasmon needs ε₁ near −3.5 and a small ε₂.", "From 3.85 eV to 4.73 eV, ε₁ is negative for one polarisation and positive for another, and that is the widest of several such stretches. But to count as hyperbolic it has to be larger in size than ε₂ in both, and no such range is 0.05 eV wide. Within that stretch it comes nearest at 4.12 eV, where ε is −1.2 + 6.0i across c and 1.2 + 6.0i along c."]}, "run_times": {"this_property": ["r²SCAN single point with independent-particle optics (4 atoms, 576 k-points, 70 bands, k·p interpolation between the k-points): 48 s on 4 vCPUs (AMD EPYC)."]}}